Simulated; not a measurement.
{"material": "rutile TiO₂ with 1 Ga for Ti and 1 V for Ti in 16 formula units, in the lowest arrangement found, stress-free", "wanted": "its permittivity, soft modes and gap, as a capacitor's dielectric", "series": ["rutile TiO₂ with 1 M for Ti and 1 V for Ti in 16 formula units, in the lowest arrangement found, stress-free: M changes", "rutile TiO₂ with 1 Ga for Ti in 16 formula units, made neutral, in the lowest arrangement found, stress-free: what makes it neutral changes", "rutile TiO₂ with 1 Ga for Ti and 1 M for Ti in 16 formula units, in the lowest arrangement found, stress-free: M changes", "rutile TiO₂ with n times 1 Ga for Ti and 1 V for Ti, in the lowest arrangement found, stress-free: the share changes"], "method": "Plane-wave PAW DFT in VASP 6.6.1 (a patched build, r10), at 0 K and without spin, in a neutral periodic cell, Ti₁₄GaVO₃₂. It has a cutoff of 600 eV, mostly the GW potentials, a correction for Pulay stress, and 8 k-points, moved a quarter of a step off Γ. The learned potential PET-MAD relaxed all 6 distinct arrangements of the added and missing atoms. It then searched for distortions from 190 shaken starts, and PBEsol relaxed its lowest 6 minima and went on from the lowest. The arrangements had two searches, of which the second and longer favoured symmetric ones, and replaced the first only if PBEsol put it 3 meV per formula unit lower. Each functional relaxed the atoms and the lattice itself, and went on downhill wherever a vibration at Γ was unstable, alone or with a strain, whose stiffness was taken from the learned potential. So only distortions with this cell's period were tried. Force constants are by central differences: along all 141 directions in PBEsol, and along the soft and polar ones (14 in r²SCAN+rVV10 and 18 in the LDA) in the others, with PBEsol's between the rest. Optical permittivities and Born charges are by perturbation theory, which VASP doesn't have for meta-GGAs. So each permittivity that is labelled r²SCAN+rVV10 has that functional's structure and forces, but PBEsol's optical part and Born charges on that structure. For fields of 1 MV/cm, the atoms are relaxed at fixed strain under the field's forces on their zero-field Born charges, with the symmetry that the field leaves. Gaps are on a finer mesh through Γ. A hybrid's is for the r²SCAN+rVV10 structure, as PBEsol's gap there plus the hybrid's change from it on a coarse mesh. The dielectric-dependent hybrid is PBE0 with its share of exact exchange set to 1 over PBEsol's mean optical permittivity there. In r²SCAN+rVV10 the force on an atom of Ga has a numerical ripple as it crosses the real-space grid. That was measured by sliding the whole crystal rigidly, at one k-point, and taken off the force constants, though some of it remains in the structure and in the values in a field. ", "definitions": "Permittivities are relative and at fixed strain, for one domain with classical ions at 0 K, and have no part from moving walls, hopping defects or carriers. a, b and c are the conventional axes of the ideal rutile structure, as this cell deforms them. Where it shears them, values along a, b and c are along the three perpendicular directions that lie nearest to them. A mean is a third of the trace. A numerical range is for every force constant being 0.1 eV/Å² stiffer or softer, and a permittivity is given as over a value where a direction that carries a dipole is too flat to resolve. The permittivity between two fields is the change in electric displacement over the change in field, each applied to the relaxed cell. An axis's soft mode is the lowest transverse vibration that gives at least a tenth of the ions' permittivity along it, or else the one that gives most. Where several give about a tenth, a slight change in the forces can change which that is. A negative frequency is an imaginary one. A polar distortion is one that allows a polarisation which the ions on their ideal sites wouldn't, and may be only a dopant's off-centring. Shifts are from the nearest ideal sites, less the anions' mean shift. Their polarisation has no part from the electrons, and includes that of the atoms that move around a dopant or vacancy, which isn't ferroelectricity. Space groups hold within 0.012 Å, and coordinations are Hoppe's effective ones. A cell's framework is the bonds of the cations on Ti's sites, up to 1.3 times each one's mean length. The cell counts as its phase while it keeps most of the ideal framework's bonds, gains few others, and keeps roughly its shape, so it may be tilted, distorted, or rebuilt around a dopant.", "known_errors": ["Against measurements, where the first method is judged by marks that were set beforehand. In these checks alone, a cell with any polar distortion counts as having a 1/ε of 0, since none of the measured crystals is ferroelectric.", "1/ε of rutile, anatase, SnO₂ and GeO₂ at room temperature, in r²SCAN+rVV10, PBEsol and the LDA: 7 values are off by a mean 27%, 31% and 21%, or with signs −23%, −31% and −19% (mark 20%). That misses.", "1/ε of rutile, titanates and BaZrO₃ under 50 K, in r²SCAN+rVV10, PBEsol and the LDA: 6 values are off by a mean 32%, 49% and 31%, or with signs −27%, −49% and −2.7% (mark 20%). That misses.", "1/ε between undoped oxides or their axes, in r²SCAN+rVV10, PBEsol and the LDA: 20 changes are off by 23%, 24% and 26% of their mean size (mark 50%); the sign is right in 20, 20 and 20 of 20 (mark 80%). That passes. Scored again afterwards, with each polar cell's own permittivity: 20 changes are off by 24%, 26% and 26% of their mean size; the sign is right in 20, 19 and 20 of 20.", "1/ε with doping or alloying, in rutile, perovskites and MgO, where Al in rutile has only a sign, in r²SCAN+rVV10, PBEsol and the LDA: 7 changes are off by 132%, 122% and 136% of their mean size (mark 50%); the sign is right in 8, 5 and 7 of 10 (mark 80%). That misses. Scored again afterwards, with each polar cell's own permittivity: 7 changes are off by 62%, 72% and 63% of their mean size; the sign is right in 8, 6 and 7 of 10.", "SrTiO₃'s permittivity between ±1 MV/cm at room temperature, from a fit that is probably extrapolated, and which of two directions in rutile a field lowers more, in r²SCAN+rVV10, PBEsol and the LDA: 1 value is off by 39%, 54% and 17%, or with signs 39%, 54% and 17% (mark 30%); the sign is right in 1, 1 and 1 of 1 (mark 100%). That misses.", "Undoped oxides' soft modes at room temperature, in r²SCAN+rVV10, PBEsol and the LDA: 11 values are off by a mean 17%, 27% and 15%, or with signs −14%, −27% and −9% (mark 15%). That misses.", "Undoped oxides' lattice constants at room temperature, in r²SCAN+rVV10, PBEsol and the LDA: 12 values are off by a mean 0.2%, 0.3% and 1.2%, or with signs −0.2%, −0.3% and −1.2% (mark 0.5%). That passes.", "Undoped oxides' optical permittivity, which for the first method is PBEsol's on its structure, in r²SCAN+rVV10, PBEsol and the LDA: 7 values are off by a mean 15%, 16% and 15%, or with signs 15%, 16% and 15% (mark 10%). That misses.", "Undoped oxides' gaps, mostly optical ones, in HSE06, the dielectric-dependent hybrid, r²SCAN+rVV10, PBEsol and the LDA: 18 values are off by a mean 8%, 6%, 29%, 42% and 40%, or with signs −2.6%, 3.0%, −29%, −42% and −40% (mark 10%); 11 changes are off by 38%, 20%, 38%, 48% and 43% of their mean size (mark 50%); the sign is right in 10, 11, 10, 9 and 10 of 11 (mark 80%). That passes.", "Undoped rutile TiO₂ is much too soft here. Its permittivity in r²SCAN+rVV10 is about 270 along a and 440 along c, against a measured 90 and 167 at room temperature, and 115 and 251 at 4 K (Samara and Peercy). So it probably turns polar too readily with strain or dopants. In PBEsol even the stress-free crystal distorts, by its vibration at (½, ½, ¼), which the real one doesn't.", "A ferroelectric cell's permittivity is that of one frozen domain. So a dopant or strain that makes it more polar can lower it here, and yet raise it at room temperature, by bringing the Curie point nearer. No such permittivity has a check against measurements.", "A finer k-mesh moved a soft mode's force constant by up to 0.1 eV/Å² in rutile, anatase and SrTiO₃, which is about 3% of a permittivity of 100, and 30% of one of 1,000. Equivalent axes can differ by as much. Four cases were repeated whole on finer meshes, which moved their gaps by under 1%.", "In the first 63 repeats in Quantum ESPRESSO, with other potentials, PBEsol's 1/ε differed by a median 3%. Soft crystals differed more: KTaO₃'s permittivity was about 330 here and 2,500 there, and BaO's 109 and 75.", "A doped cell is one arrangement, and not an average over them. So the arrangement, and the cell's shape, can decide the sign of a change, and of a trend with the share.", "The learned potential slightly favours polar forms. Of the first 135 cells that were searched again from another seed, two ended lower, by 1 and 4 meV per formula unit. "], "doubts": ["Some of these results are doubtful; see the notes after them."], "static_permittivity_along_a_b_c": {"r²SCAN+rVV10": [163, 163, 191], "PBEsol": [224, 224, 283], "LDA": [142, 142, 174]}, "mean_static_permittivity": {"r²SCAN+rVV10": 172, "PBEsol": 244, "LDA": 153}, "principal_static_permittivities": {"r²SCAN+rVV10": [132, 192, 193], "PBEsol": [169, 278, 285], "LDA": [115, 166, 178]}, "optical_permittivity_along_a_b_c": {"PBEsol on the r²SCAN+rVV10 structure": [7.11, 7.11, 8.36], "PBEsol": [7.06, 7.06, 8.34], "LDA": [7.24, 7.24, 8.49]}, "along c (the most polarisable axis in PBEsol)": {"static_permittivity's_numerical_range": {"r²SCAN+rVV10": [180, 204], "PBEsol": [257, 317], "LDA": [166, 183]}, "permittivity_between_fields_of_±1_MV_per_cm": {"r²SCAN+rVV10": 164, "PBEsol": 217, "LDA": 162}, "polarisation_gained_in_each_field_uC_per_cm2": {"r²SCAN+rVV10": [14.66, 14.12], "PBEsol": [20.7, 17.63], "LDA": [14.04, 14.43]}, "energy_stored_in_each_field_J_per_cm3": {"r²SCAN+rVV10": [6.79, 6.7], "PBEsol": [8.17, 8.34], "LDA": [6.71, 7.06]}}, "soft_mode_along_a_b_c_per_cm": {"r²SCAN+rVV10": [77, 77, 77], "PBEsol": [63, 63, 64], "LDA": [55, 55, 87]}, "its_share_of_the_ions'_permittivity": {"r²SCAN+rVV10": [0.37, 0.37, 0.26], "PBEsol": [0.48, 0.48, 0.49], "LDA": [0.12, 0.12, 0.25]}, "the_cell's_lowest_and_highest_optical_vibration_per_cm": {"PBEsol": [48, 826]}, "gap_eV": {"r²SCAN+rVV10": 1.87, "PBEsol": 1.62, "LDA": 1.54, "HSE06": 3.02, "dielectric-dependent hybrid": 2.73}, "dielectric-dependent_hybrid's_share_of_exact_exchange": 0.133, "space_group": {"r²SCAN+rVV10": "Cm, with a polar distortion", "PBEsol": "Cm, with a polar distortion", "LDA": "Cm, with a polar distortion"}, "a_b_c_A": {"r²SCAN+rVV10": [4.583, 4.583, 2.948], "PBEsol": [4.594, 4.594, 2.937], "LDA": [4.55, 4.55, 2.916]}, "angles_deg": {"r²SCAN+rVV10": [90.0, 90.0, 90.3], "PBEsol": [90.0, 90.0, 90.3], "LDA": [90.0, 90.0, 90.3]}, "volume_per_formula_unit_A3": {"r²SCAN+rVV10": 30.96, "PBEsol": 30.99, "LDA": 30.18}, "mean_polar_shift_of_Ti_along_a_b_c_A": {"r²SCAN+rVV10": [0.01, 0.01, -0.018], "PBEsol": [0.01, 0.01, -0.026], "LDA": [0.009, 0.009, -0.017]}, "polarisation_of_the_ions'_shifts_by_formal_charges_uC_per_cm2": {"r²SCAN+rVV10": 8.3, "PBEsol": 9.5, "LDA": 7.6}, "what_explains_them_in_r²SCAN+rVV10": {"by_element": {"Ti": {"mean_bond_A": 1.947, "shortest_bond_A": 1.845, "coordination": 5.8, "largest_shift_A": 0.14, "mean_PBEsol_born_charge_along_a_b_c_e": [5.99, 5.99, 7.37]}, "V": {"mean_bond_A": 1.82, "shortest_bond_A": 1.743, "coordination": 4.8, "largest_shift_A": 0.21, "mean_PBEsol_born_charge_along_a_b_c_e": [6.99, 6.99, 6.41]}, "Ga": {"mean_bond_A": 1.969, "shortest_bond_A": 1.952, "coordination": 6.0, "largest_shift_A": 0.07, "mean_PBEsol_born_charge_along_a_b_c_e": [3.97, 3.97, 4.23]}, "O": {"largest_shift_A": 0.1, "mean_PBEsol_born_charge_along_a_b_c_e": [-2.96, -2.96, -3.56]}}, "framework's_bonds": {"ideal": 96, "lost": 0, "new": 0}, "valence_edge": {"over_the_mean_potential_at_the_oxygen_cores_eV": 122.83, "elements'_shares": {"O": 0.98}}, "conduction_edge": {"over_the_mean_potential_at_the_oxygen_cores_eV": 124.7, "elements'_shares": {"V": 0.64, "Ti": 0.19, "O": 0.15}}}, "changes": {"from": "rutile TiO₂, stress-free", "1000 over the mean static permittivity": {"r²SCAN+rVV10": 2.7, "PBEsol": 2.0, "LDA": 2.4, "methods_agree_on_the_sign": "yes"}, "the permittivity between fields of ±1 MV/cm along the most polarisable axis": {"r²SCAN+rVV10": -140.0, "PBEsol": -198.0, "LDA": -110.0, "methods_agree_on_the_sign": "yes"}, "the gap, in eV": {"r²SCAN+rVV10": -0.34, "PBEsol": -0.25, "LDA": -0.3, "HSE06": -0.38, "dielectric-dependent hybrid": -0.27, "methods_agree_on_the_sign": "yes"}}, "r²SCAN+rVV10_structure": {"cell_A": [[4.57, 4.57, 5.893], [4.573, 4.573, -5.898], [-4.593, 4.596, -5.896]], "fractional_positions": {"Ti": "0.1340 0.3639 0.0213; 0.9989 0.9989 0.0004; 0.3849 0.1130 0.0213; 0.1270 0.8846 0.5000; 0.9958 0.5130 0.5000; 0.3766 0.6351 0.5000; 0.6334 0.3714 0.5000; 0.8744 0.1219 0.5000; 0.2488 0.7489 0.0004; 0.6127 0.8852 0.9787; 0.4985 0.4993 0.9996; 0.8636 0.6343 0.9787; 0.7484 0.2493 0.9996; 0.7501 0.7479 0.5000", "V": "0.2473 0.2730 0.5000", "Ga": "0.4975 0.0062 0.5000", "O": "0.0991 0.0981 0.5000; 0.2299 0.2693 0.6918; 0.4650 0.0333 0.6935; 0.0381 0.4611 0.3082; 0.0967 0.5980 0.9976; 0.2714 0.2269 0.3065; 0.1528 0.1507 0.0003; 0.3475 0.3457 0.9999; 0.5990 0.0956 0.0024; 0.0277 0.9718 0.8048; 0.2779 0.7216 0.8044; 0.1540 0.6489 0.5000; 0.3483 0.8478 0.5000; 0.5263 0.4713 0.8033; 0.2230 0.7746 0.1967; 0.3981 0.3962 0.5000; 0.5968 0.5962 0.5000; 0.7765 0.2217 0.8036; 0.4728 0.5254 0.1964; 0.6531 0.1535 0.5000; 0.8501 0.3469 0.5000; 0.7229 0.2765 0.1952; 0.9735 0.0260 0.1956; 0.7223 0.7772 0.6947; 0.9724 0.5272 0.6933; 0.5276 0.9719 0.3053; 0.4030 0.8997 0.0027; 0.7791 0.7205 0.3067; 0.6526 0.6510 0.9997; 0.8476 0.8456 0.0001; 0.9003 0.4024 0.9973; 0.9028 0.9013 0.5000"}}, "notes_on_the_results": {"doubts": ["In r²SCAN+rVV10, PBEsol and the LDA the cell is polar, so its permittivity may be a frozen ferroelectric's, and far from that at room temperature."]}, "run_times": ["a search with the learned potential PET-MAD, 3 runs (48 atoms): 191 to 347 s each on 16 vCPUs (AMD EPYC).", "a search with the learned potential PET-MAD, 3 runs (48 atoms): 318 to 339 s each on 32 vCPUs (AMD EPYC, Intel Xeon).", "PBEsol relaxation in VASP, 21 runs (48 atoms): 101 to 1,265 s each on 32 vCPUs (AMD EPYC, Intel Xeon).", "PBEsol forces on displaced atoms in VASP, 25 runs (48 atoms): 1,147 to 3,743 s each on 32 vCPUs (AMD EPYC, Intel Xeon).", "r²SCAN+rVV10 relaxation in VASP, 5 runs (48 atoms): 603 to 2,909 s each on 32 vCPUs (AMD EPYC, Intel Xeon).", "PBEsol permittivity and Born charges by perturbation theory in VASP, 3 runs (48 atoms): 2,817 to 6,573 s each on 32 vCPUs (AMD EPYC, Intel Xeon).", "r²SCAN+rVV10 forces on displaced atoms in VASP, 14 runs (48 atoms): 965 to 2,119 s each on 32 vCPUs (AMD EPYC, Intel Xeon).", "r²SCAN+rVV10 forces on a crystal that slides across the grid in VASP, 3 runs (48 atoms): 1,980 to 3,840 s each on 16 vCPUs (AMD EPYC).", "r²SCAN+rVV10 relaxation under constant forces in VASP, 4 runs (48 atoms): 1,822 to 3,224 s each on 32 vCPUs (AMD EPYC).", "r²SCAN+rVV10 levels on a fine mesh in VASP (48 atoms): 1,484 s on 32 vCPUs (Intel Xeon).", "PBEsol relaxation under constant forces in VASP, 2 runs (48 atoms): 880 to 1,290 s each on 32 vCPUs (AMD EPYC).", "PBEsol levels on a fine mesh in VASP, 4 runs (48 atoms): 676 to 1,881 s each on 32 vCPUs (AMD EPYC, Intel Xeon).", "LDA relaxation in VASP, 3 runs (48 atoms): 180 to 1,032 s each on 32 vCPUs (AMD EPYC).", "LDA forces on displaced atoms in VASP, 10 runs (48 atoms): 125 to 1,794 s each on 32 vCPUs (AMD EPYC, Intel Xeon).", "LDA permittivity and Born charges by perturbation theory in VASP (48 atoms): 3,140 s on 32 vCPUs (AMD EPYC).", "LDA relaxation under constant forces in VASP, 2 runs (48 atoms): 766 to 903 s each on 32 vCPUs (Intel Xeon).", "LDA levels on a fine mesh in VASP (48 atoms): 825 s on 32 vCPUs (AMD EPYC).", "HSE06 single point in VASP, 3 runs (48 atoms): 1,527 to 2,049 s each on 32 vCPUs (AMD EPYC, Intel Xeon).", "dielectric-dependent hybrid single point in VASP (48 atoms): 1,198 s on 32 vCPUs (AMD EPYC)."]}